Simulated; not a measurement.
{"formula": "VRh", "space_group": "Cmmm", "property": "altermagnetism and spin splitting", "method": {"name": "r²SCAN", "program": "dft", "known_error": "Its classing of a given order agreed with a second analysis for all 137 antiferromagnets in our tests, so it is as sure as the calculated order and structure."}, "notes": ["In the calculated order, spins are opposed in all of the V–V pairs at 2.36 Å and in none at 2.79 Å. The real crystal's pattern can be another."], "caution": "The crystal's structure or ground state is in some doubt; see the notes after the results.", "values": {"is_altermagnet": false, "largest_spin_moment_within_a_sphere_μB": 0.52}, "structure": {"cell": {"a": 5.744, "b": 6.7, "c": 2.793}, "sites": [["V", "4g", 0.2054, 0, 0], ["Rh", "4j", 0, 0.2836, 0.5]], "relaxed_in": "r²SCAN", "starting_structure": "a calculated one from the Materials Project"}, "ground_state": {"method": "r²SCAN", "program": "dft", "energy_above_hull_meV_per_atom": 0, "magnetic_order": "antiferromagnetic", "kind_of_order_is_decided_in_this_method": false}, "notes_on_the_results": {"notes": ["It isn't an altermagnet, since an inversion takes one spin's atoms to the other's, which makes the two spins' bands the same at every k-point. None of the orders that were searched is one.", "The remaining notes are on the crystal's structure and ground state.", "The magnetic order is undecided, since the lowest states are too close to rank with confidence. DFT often gives a metal weak moments that the real one lacks, so this one's may not be real."]}}